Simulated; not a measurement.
{"formula": "MgCd4Se5", "space_group": "I-4", "property": "point defect", "of": {"defect": "Cd on Mg's site"}, "method": {"name": "HSE06 supercell at one k-point, with the atoms held where r²SCAN+rVV10 left them after a search in PBEsol, and corrected for its size", "program": "VASP 6.6.1, with our DFT code for the band gap and the permittivities, and pydefect 0.10.1 for the correction"}, "notes": ["Charges from +2 to −2 were calculated, in a supercell of 50 atoms whose images lie 9.6 Å apart. There, at one mean-value k-point, away from Γ, VASP relaxed 16 defect structures with PBEsol, and then, with r²SCAN+rVV10, the best at each charge that the defect held. A relaxation stops, often at its first step in the second functional, once it is predicted to gain under 4 meV more in the first or 8 meV in the second, and that gain is counted. One that runs out of steps may have up to 50 meV left. The size correction (after Kumagai and Oba) uses a static permittivity of 9.0.", "VASP then ran HSE06 on one of the defect's structures and on the perfect cell, with the atoms held. Those are the states that were stable in r²SCAN or might become so, and the hybrid hasn't tested any other charge. The valence-band top is the perfect cell's highest level, moved by r²SCAN's step from its k-point to the true top, and the gap of 1.9 eV is HSE06's by our DFT code.", "An electron that might trap itself beside it wasn't sought. Only the nearest neighbours are listed, so longer bonds may be left out.", "The remaining notes are on the crystal's structure and ground state.", "The gap in r²SCAN+rVV10 is typically 20 to 30% too narrow, by our tests."], "values": {"host_band_gap_eV": 1.94, "stable_charges": [0], "transition_levels": []}, "structure": {"cell": {"a": 9.589, "c": 6.065}, "sites": [["Mg", "2a", 0, 0, 0], ["Cd", "8g", 0.1003, 0.2984, 0.5008], ["Se", "2c", 0, 0.5, 0.25], ["Se", "8g", 0.0973, 0.8044, 0.757]], "relaxed_in": "r²SCAN+rVV10", "starting_structure": "a calculated one, made by putting other elements into a structure from the Materials Project or the Crystallography Open Database and relaxing it with the learned potential PET-OMat"}, "ground_state": {"method": "r²SCAN+rVV10", "program": "our DFT code", "energy_above_hull_meV_per_atom": 6, "magnetic_order": "none"}, "notes_on_the_results": {"notes": ["The defect is neutral at every Fermi level, with no level found in the gap. No positive state was found to be stable in the gap. No negative state was found to be stable in the gap.", "Counting from the valence-band top, the study from r²SCAN+rVV10's energies, in the same gap, has no level in the gap.", "At a charge of 0, it has 4 Se at 2.64 Å, where Mg had 4 Se at 2.56 Å."], "on_the_method": {"known_error": "This sort of defect wasn't checked systematically, but donors' levels deeper than 0.1 eV were 0.3 eV from measured ones on average, and anion vacancies' 0.5 eV."}}, "run_times": {"this_property": ["Our DFT code, r²SCAN single point, 2 runs (10 atoms): 7 s (32 k-points) and 14 s (160 k-points) on 4 vCPUs (AMD EPYC).", "Our DFT code, r²SCAN single point with band energies, 2 runs (10 atoms, 32 k-points): 7 s (bands at 3 k-points) and 23 s (bands at 45 k-points) on 4 vCPUs (AMD EPYC).", "Our DFT code, HSE06 single point (10 atoms, 45 k-points): 44 s on 16 vCPUs (Intel Xeon).", "Our DFT code, r²SCAN single point with band energies (10 atoms, 81 k-points, bands at 4 k-points): 11 s on 4 vCPUs (AMD EPYC).", "Our DFT code, r²SCAN DFPT Γ-point phonons, permittivity and Born charges with their ground state (10 atoms, 48 k-points, 192-point k-mesh for the density and further k-points of its own for the field's response): 6.6 min on 4 vCPUs (Intel Xeon Platinum 8488C).", "pydefect, finite-size charge corrections, 13 runs: 2 s each on 4 vCPUs, summing to 26 s.", "Its runs, timed or not, include those on the perfect crystal, and the semilocal search for the defect's structures."]}}